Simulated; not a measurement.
{"formula": "LiC5H3O4N2·H2O", "space_group": "P1", "property": "one free layer's structure and bands, and the energy to peel it off the crystal", "method": {"name": "r²SCAN+rVV10", "program": "dft", "known_error": "In our tests its exfoliation energies lay within the wide scatter of measurements for three crystals and 35% under the one measurement for a fourth, the gaps of 11 monolayers were on average a fifth narrower than tunnelling spectra give on a substrate (which itself narrows them), and the ionisation energies of three dichalcogenides were within 0.15 eV of the usual values on a substrate, so that with the narrow gaps their affinities came out 0.4 to 0.6 eV too large, while wide-gap BN's ionisation energy was 1.5 eV too small."}, "notes": ["The layers touch through hydrogen atoms and may be held by hydrogen bonds, which hold none of the crystals in our tests.", "A layer's two faces differ, and the crystal's layers all point one way, so the free layer's energy includes that of the field across it, which the crystal lacks.", "Here k is in the reciprocal vectors of the layer's cell.", "The layer is polar, so its ionisation energies and affinities are for its lower face and then its upper one, by the heights in its structure.", "The layer's values leave out spin–orbit coupling.", "The shortest contact between the crystal's layers is O–H.", "The layer was relaxed with about 14 Å of vacuum between its images, keeping its symmetry, and wasn't tested for distortions or unstable vibrations. Its cell is converged to about 0.3% by its stress, with any steps made between relaxations in fixed cells.", "The space group and the ground state are the bulk crystal's, as are the sizes of the errors in the later notes, though their warnings about the method hold for the layer too.", "The remaining notes are on the crystal's structure and ground state.", "The gap in r²SCAN+rVV10 is typically 20 to 30% too narrow, by our tests."], "caution": "Some of these results are doubtful; see the notes after them.", "structure": {"free_layer": {"layer_group_in_its_standard_setting": "p1", "cell": {"a": 7.385, "b": 7.693, "gamma": 109.6}, "columns": ["element", "x", "y", "height_Å"], "atoms": [["Li", 0.9971, 0.0185, 0.814], ["C", 0.3462, 0.3391, 1.164], ["C", 0.2418, 0.7803, 1.221], ["C", 0.3932, 0.5473, 1.254], ["C", 0.5711, 0.6744, 1.348], ["C", 0.5915, 0.8671, 1.374], ["O", 0.9293, 0.9211, -1.094], ["O", 0.1699, 0.2524, 1.023], ["O", 0.0933, 0.8193, 1.135], ["O", 0.4823, 0.2787, 1.227], ["O", 0.746, 0.9951, 1.416], ["N", 0.2353, 0.6007, 1.206], ["N", 0.4215, 0.9078, 1.316], ["H", 0.8037, 0.9113, -1.416], ["H", 0.9232, 0.7964, -0.906], ["H", 0.107, 0.4968, 1.141], ["H", 0.4352, 0.0486, 1.296], ["H", 0.6969, 0.6332, 1.407]], "relaxed_in": "r²SCAN+rVV10"}, "bulk_crystal": {"cell": {"a": 4.912, "b": 5.221, "c": 6.661, "alpha": 88.79, "beta": 78.18, "gamma": 78.93}, "sites": [["Li", "1a", 0.0007, 0.0003, 0.0029], ["C", "1a", 0.3885, 0.2966, 0.741], ["C", "1a", 0.6463, 0.2141, 0.387], ["C", "1a", 0.7614, 0.5241, 0.6031], ["C", "1a", 0.8115, 0.4026, 0.4173], ["C", "1a", 0.9214, 0.7272, 0.6542], ["O", "1a", 0.1267, 0.7713, 0.5199], ["O", "1a", 0.1964, 0.2592, 0.8818], ["O", "1a", 0.3054, 0.7877, 0.1178], ["O", "1a", 0.6753, 0.0913, 0.2235], ["O", "1a", 0.8339, 0.8317, 0.8277], ["N", "1a", 0.4446, 0.1701, 0.5542], ["N", "1a", 0.5569, 0.4699, 0.7596], ["H", "1a", 0.232, 0.7457, 0.2608], ["H", "1a", 0.3216, 0.0331, 0.5415], ["H", "1a", 0.4466, 0.8915, 0.1306], ["H", "1a", 0.5104, 0.5739, 0.8962], ["H", "1a", 0.9727, 0.4434, 0.2906]], "relaxed_in": "r²SCAN+rVV10", "starting_structure": "a measured one from the Crystallography Open Database"}}, "values": {"exfoliation_energy_meV_per_Å2": 28.3, "exfoliation_energy_meV_per_atom": 85, "layer_band_gap_eV": 3.69, "layer_gap_is_direct": true, "layer_valence_top_at": "k = (0, 0.5)", "layer_conduction_bottom_at": "k = (0, 0.5)", "layer_ionisation_energy_eV": [6.05, 6.86], "layer_electron_affinity_eV": [2.36, 3.16], "layer_step_in_vacuum_level_eV": 0.8, "layer_magnetic_order": "none", "layer_thickness_between_outermost_nuclei_Å": 2.83, "layer_strain_when_freed_percent": {"least": -2.5, "greatest": 1.8}, "layer_spacing_in_the_crystal_Å": 3.04, "shortest_contact_between_layers_Å": 1.7}, "ground_state": {"method": "r²SCAN+rVV10", "program": "dft", "energy_above_hull_meV_per_atom": 84, "magnetic_order": "none"}, "notes_on_the_results": {"notes": ["The layer changes its shape when it's freed, with atoms moving by up to 0.5 Å.", "Where the edges lie is less sure than the gap, since other valleys may come close.", "The layer's gap in HSE06 isn't given, since that is set up only for a layer with a gap of its own whose two faces' vacuum levels differ by under 0.5 eV."]}, "run_times": {"this_property": ["r²SCAN+rVV10 single point, 6 runs (18 atoms, 81 k-points): 6 to 8 s each on 16 vCPUs (AMD EPYC), summing to 41 s.", "r²SCAN+rVV10 single point, 2 runs (18 atoms, 9 k-points, cell with vacuum): 17 to 19 s each on 4 vCPUs (AMD EPYC).", "r²SCAN+rVV10 relaxation in a fixed cell, 11 runs (18 atoms): from 10 s (9 k-points, cell with vacuum, 5 steps) to 21 s (9 k-points, cell with vacuum, 13 steps) on 16 vCPUs (AMD EPYC), summing to 2.9 min.", "r²SCAN+rVV10 single point with band energies, 3 runs (18 atoms, 9 k-points, cell with vacuum): from 22 s (bands at 51 k-points) to 26 s (bands at 87 k-points) on 16 vCPUs (AMD EPYC), summing to 72 s.", "Together these used 78 vCPU-minutes."]}}